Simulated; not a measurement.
{"material": "amorphous In₃₅Mg₂₉Sn₂₃Hf₁₃ oxide", "nominal_atomic_percent": {"Hf": 5.13, "In": 13.81, "Mg": 11.44, "O": 60.55, "Sn": 9.07}, "how_its_cells_were_made": "The learned potential PET-MAD-S 1.6 cooled 6 melts of about 101 atoms (starting temperature 3600 to 4100 K) at 78 to 250 K/ps, with its pressure corrected to DFT's, to 45% of their starting temperature, and then to 300 K in a few ps. VASP, in r²SCAN+rVV10 without spin, then relaxed each glass's atoms and volume at 0 K. Springs kept the hot anions from pairing. So fast a quench leaves more disorder than a real glass has, and the composition may really crystallise or unmix.", "cell": "Number 6 of 6. One cell's values scatter about the glass's.", "atoms_in_the_cell": {"Hf": 5, "In": 14, "Mg": 12, "O": 63, "Sn": 10}, "structure": {"method": "A learned potential's quench, last relaxed in r²SCAN+rVV10 by our DFT code.", "cubic_cell_side_angstrom": 10.942, "positions_angstrom": {"Hf": [[8.72, 8.17, 3.84], [9.86, 2.58, 6.32], [2.63, 5.53, 9.62], [10.62, 9.51, 6.94], [10.75, 9.75, 1.05]], "In": [[5.8, 6.03, 2.61], [6.0, 9.25, 1.98], [4.1, 0.18, 4.92], [4.64, 2.57, 2.45], [4.19, 2.77, 7.62], [7.85, 3.74, 1.18], [2.21, 4.63, 2.0], [7.59, 10.09, 10.33], [2.36, 1.92, 10.7], [7.26, 0.61, 6.75], [0.83, 6.19, 4.9], [2.07, 9.33, 9.82], [10.78, 6.51, 1.34], [10.37, 3.9, 9.62]], "Mg": [[2.17, 0.4, 2.13], [10.72, 2.36, 1.86], [5.54, 1.39, 10.76], [1.66, 0.88, 7.32], [4.41, 5.46, 6.37], [4.96, 7.61, 8.97], [10.71, 0.84, 9.61], [5.71, 7.71, 5.17], [6.52, 4.04, 4.87], [5.02, 4.41, 10.93], [1.53, 4.37, 7.04], [10.89, 7.04, 9.17]], "O": [[10.87, 0.57, 6.13], [3.08, 3.82, 10.63], [5.41, 5.76, 4.66], [4.73, 7.35, 7.03], [1.31, 0.05, 10.92], [6.14, 9.66, 6.84], [5.49, 3.08, 9.33], [3.88, 2.32, 4.34], [4.29, 4.66, 2.01], [6.28, 0.34, 9.2], [3.86, 1.1, 1.04], [5.78, 3.99, 6.76], [9.58, 6.19, 10.53], [1.48, 5.72, 0.4], [0.68, 5.23, 8.7], [1.7, 4.41, 4.01], [7.63, 4.87, 3.0], [0.06, 0.34, 2.4], [4.52, 7.76, 1.88], [0.98, 8.26, 5.99], [6.63, 0.11, 1.09], [10.68, 2.34, 4.23], [4.43, 6.16, 10.06], [9.52, 10.62, 10.67], [8.41, 3.79, 5.4], [1.54, 6.74, 2.93], [7.69, 7.68, 5.62], [9.97, 8.22, 2.15], [0.77, 10.38, 8.38], [7.34, 5.8, 8.56], [1.82, 2.48, 2.19], [3.18, 10.12, 6.8], [3.27, 4.59, 7.94], [0.42, 8.3, 10.68], [6.35, 2.46, 3.68], [9.72, 7.91, 7.87], [6.79, 7.85, 3.31], [6.88, 8.27, 9.15], [8.42, 1.05, 5.02], [2.19, 2.54, 6.42], [7.48, 8.36, 0.62], [8.54, 10.21, 3.03], [10.82, 2.34, 8.14], [8.7, 10.23, 7.59], [9.86, 9.36, 5.01], [5.14, 1.1, 6.65], [6.01, 2.89, 0.91], [3.76, 8.53, 4.67], [2.13, 0.38, 4.16], [5.68, 10.63, 3.62], [6.66, 5.53, 0.62], [10.82, 4.37, 5.99], [3.24, 1.17, 8.77], [4.13, 9.33, 9.53], [8.76, 2.12, 2.15], [1.93, 9.41, 1.85], [8.15, 2.36, 7.53], [8.37, 3.59, 10.04], [9.84, 6.43, 4.14], [2.18, 7.53, 8.61], [0.23, 2.44, 10.83], [10.31, 4.47, 2.07], [2.5, 6.08, 6.05]], "Sn": [[7.07, 3.83, 8.39], [2.85, 8.02, 6.62], [1.88, 2.46, 4.38], [10.13, 0.26, 4.2], [2.9, 8.14, 2.92], [9.4, 4.47, 3.88], [7.34, 0.92, 3.02], [7.78, 8.41, 7.39], [7.66, 6.72, 10.36], [4.69, 10.61, 8.11]]}}, "density": {"method": "The volume that VASP's r²SCAN+rVV10 gave after the learned potential's quench.", "known_error": "It was 4% from the measured density (root mean square) in 45 oxide glasses and dense films.", "g_per_cm3": 6.32}, "thermal_conductivity": {"method": "Calculated by the harmonic theory of Allen and Feldman, in r²SCAN+rVV10 without spin, by our plane-wave PAW DFT code. That relaxed the cell's atoms again at its volume, to 0.003 eV/Å, and found its force constants by perturbation theory, at 500 eV and Γ. They were interpolated to 4×4×4 wavevectors, with the long-ranged forces of the Born charges. A mode's diffusivity sums its couplings to the others by the heat flux, and we gave that sum's delta function a Gaussian's standard deviation of 1.1 meV, which is four spacings of the lower half of the modes. The modes have Bose–Einstein statistics, and the structure is frozen at every temperature. Anharmonicity, the long free paths of sound waves, any electrons' heat and a film's interfaces are left out.", "known_error": "It usually reads low, and it failed its check on films. For about 55 bulk oxide glasses at room temperature, it gave a median 0.8 of the measured value, and 0.65 to 1.1 for eight in ten. About a quarter of those were measured as diffusivities, which we multiplied by our own heat capacities. For 19 oxide and nitride films the median was 0.8 too, but that range was 0.5 to 1.6, and it predicted the changes between one laboratory's films no better than assuming none. In–Zn and In–Ga–Zn oxides read 0.45 to 0.75, and no oxide of Hf or Zr could be checked. Other temperatures are nearly unchecked, and the cold values can be much lower still, as Si₃N₄'s was at 100 K.", "at_300_k_w_per_m_k": 0.79, "along_x_y_and_z_at_300_k_w_per_m_k": [0.819, 0.77, 0.781], "by_temperature_w_per_m_k": {"100 K": 0.402, "150 K": 0.552, "200 K": 0.661, "250 K": 0.737, "300 K": 0.79, "400 K": 0.855, "500 K": 0.89, "600 K": 0.91}}, "dielectric_response": {"method": "Perturbation theory in r²SCAN+rVV10 by our DFT code, on a shifted 2×2×2 mesh, with the ions' part from the harmonic modes at Γ. One soft mode can dominate that part in a cell.", "known_error": "These weren't themselves checked against measurements. In 356 oxide cells both constants were a median 2% above those of a method in VASP, whose static constant erred by about 25% against measured oxides. That one was 1.6 to 1.8 times too high for five of nine films with much La or Zr, and only 0.4 to 0.6 of the four highest measured constants, those of Nb₂O₅, SrTa₂O₆, LaLuO₃ and a bismuth borate.", "electronic_dielectric_constant": 4.02, "static_dielectric_constant": 16.9, "mean_born_charges_e": {"Hf": 4.88, "In": 3.27, "Mg": 2.1, "O": -2.13, "Sn": 3.87}}, "notes_on_the_results": {"remarks": ["2 of the 6 melts showed Bragg peaks at first, and ended amorphous only when cooled again, faster."]}, "run_times": ["r²SCAN+rVV10 relaxation, perturbation theory with a field and Allen–Feldman sums in our DFT code (104 atoms): 659 s on 16 vCPUs (AMD EPYC)."]}